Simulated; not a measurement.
{"material": "amorphous SiO₂/largely crystalline HfO₂ with an oxide layer of 50% Ba and 50% Yb", "family": "dipole layers between amorphous silica and largely crystalline hafnia", "design": {"dopant": "Ba", "codopant": "Yb", "share": 50}, "added_cations_1e14_per_cm2": {"Ba": 3.63, "Yb": 3.63}, "method": "Learned potentials made this structure. NEP89 quenched the two films, and PET-MAD relaxed them, and then, with every mass set to 25 u, melted the middle of the stack at 5000 K, held it at 3200 K for 4.5 ps, cooled it to 1400 K in 9 ps and then to 100 K, and relaxed it. r²SCAN in VASP at 420 eV (PAW, Γ point, dipole correction) then relaxed it for up to 12 steps, towards 0.12 eV/Å. Atoms tagged 0 stayed where the potentials put them, and those tagged 2 moved as one body. A threshold shift is the vacuum step of a blank, which is the same stack with a layer of HfO₂, less this stack's. The learned potential is poor for open 4f shells, so it melted Lu in place of Yb, and only the DFT relaxation tells the two apart. There Yb is trivalent, with its 4f electrons held in the core, so their levels are left out of the gap. Our DFT code has no PAW file of Eu, Gd or Yb with 4f in the core, so VASP calculated these cells. The undoped ones are our DFT code's.", "check_against_measurements": "This method missed its check: for six elements, differences between mean shifts were 0.32 V off, where 0.25 was allowed and predicting no change gives 0.44. That supports a large change's direction, and not its size. The other quantities are unchecked. No measured shift was compared for Ba. No measured shift was compared for Yb.", "limits": "There is no silicon channel, gate metal or fixed charge, and the layer was put at the interface by hand. The potentials have no explicit long-range electrostatics. PET-MAD's energies favour large dipoles more than r²SCAN's do, so it probably exaggerates differences between layers. The slab's free faces can set its gap. The melt's height is fixed by an assumed volume for each oxide, which the added thickness mostly repeats.", "note": "This is one small glass. Its step scatters from glass to glass by 0.6 to 1.2 V, depending on the layer, so only the mean of many is a prediction. A state's shares are of its weight inside VASP's PAW spheres, and another division would give other shares.", "zero_of_the_shifts": "The blank only adds HfO₂ to HfO₂, which should shift nothing, yet its vacuum step lies 0.26 ± 0.05 V from that of the stack with no layer, for an unknown cause. So the zero of these shifts is unsure by about that much, and those from the blank were mostly more negative than the measured ones.", "threshold_shift_of_all_cells_V": {"mean": -0.922, "standard_error": 0.08, "cells": 127, "mean_from_the_stack_with_no_layer": -0.654}, "r2SCAN": {"vacuum_step_hafnia_less_silica_eV": 0.15, "slab_gap_eV": 3.882, "highest_filled_state_shares": {"O": 0.85, "Si": 0.0, "Hf": 0.04, "Ba": 0.02, "Yb": 0.1}, "lowest_empty_state_shares": {"O": 0.52, "Si": 0.28, "Hf": 0.11, "Ba": 0.05, "Yb": 0.04}, "threshold_shift_V": -1.742, "largest_force_left_eV_per_angstrom": 0.363, "dopants": {"Ba": {"effective_coordination_number": 4.45, "oxygen_bond_angstrom": 2.67, "share_of_its_oxygens_on_Si": 0.47, "share_of_its_oxygens_on_Hf": 0.53}, "Yb": {"effective_coordination_number": 5.44, "oxygen_bond_angstrom": 2.191, "share_of_its_oxygens_on_Si": 0.11, "share_of_its_oxygens_on_Hf": 0.89}}, "Si_O_Si_bridges": 45, "oxygens_on_one_Si": 6, "O_O_bonds": 0}, "structure_from_the_learned_potentials": {"cell_angstrom": [10.5, 10.5, 30.0], "elements": "O O O Si O O Si O O Si Si Si O O Si Si O Si O Si O Si Si Si O O Si O Si O O O Si Si O O Si O O Si O O Si O O O O O O O O O O Si O Si Si O O Si O O O O O O O O Si O O O O O O O Hf Hf Hf Hf Hf Hf O Hf O Hf O O O O Hf O Hf O O O Hf O O Hf O O O O O O Hf Hf O O O O Hf Hf O O O O O O O O O O Hf O O O O O Hf Hf Hf Hf O Hf O Hf O O O O O Hf O O Ba O O Yb Yb O O Yb O O Ba O Ba Ba O Yb", "tags": "100100001000001110111101111100100010100001000010111100110001100001110101211222212111111212221122221122111111212121212111212221212211222212121221111111111111111111", "positions_angstrom": [[6.299, 7.676, 16.085], [1.394, 6.51, 7.748], [8.62, 4.161, 5.491], [0.478, 6.688, 11.297], [8.257, 10.079, 9.031], [5.277, 7.773, 5.963], [3.845, 8.242, 6.531], [9.301, 0.424, 6.929], [5.413, 8.041, 10.636], [4.896, 7.31, 9.241], [1.675, 0.043, 9.117], [8.517, 4.153, 8.619], [9.757, 8.275, 7.662], [2.667, 0.768, 8.08], [8.411, 10.14, 10.66], [7.068, 2.452, 11.357], [5.752, 2.388, 12.302], [6.628, 7.547, 6.817], [4.085, 6.027, 9.847], [6.308, 6.822, 14.665], [4.104, 2.074, 10.277], [3.444, 6.684, 14.027], [4.367, 3.67, 6.534], [6.567, 7.784, 11.78], [9.924, 10.06, 11.179], [9.785, 5.781, 12.035], [8.332, 5.202, 11.493], [0.919, 8.078, 12.006], [2.022, 5.938, 6.366], [6.277, 7.185, 8.384], [7.678, 8.904, 11.41], [3.202, 4.806, 6.399], [3.911, 0.792, 7.069], [8.727, 9.536, 7.58], [6.538, 2.718, 9.838], [3.847, 7.892, 8.135], [0.879, 9.747, 11.85], [3.892, 2.138, 6.111], [4.679, 3.568, 8.123], [0.535, 7.675, 8.469], [0.061, 2.708, 6.66], [8.021, 3.654, 11.98], [7.195, 4.681, 6.161], [7.486, 8.92, 6.749], [1.434, 8.998, 8.713], [0.747, 5.16, 5.649], [4.873, 6.046, 14.58], [3.81, 9.864, 6.288], [10.438, 7.074, 9.84], [7.84, 1.026, 11.349], [7.141, 6.256, 11.718], [3.216, 1.956, 12.865], [7.202, 4.192, 7.699], [10.064, 4.243, 6.311], [9.879, 2.961, 15.192], [3.382, 5.693, 11.269], [5.148, 2.332, 9.052], [7.341, 6.294, 6.1], [0.371, 0.977, 8.915], [4.185, 2.622, 11.82], [1.94, 10.385, 10.737], [2.702, 7.331, 5.776], [9.688, 4.899, 7.762], [8.979, 2.593, 8.736], [5.714, 4.137, 5.683], [1.734, 5.647, 11.176], [3.825, 4.218, 11.749], [8.418, 5.033, 9.916], [9.943, 1.676, 7.784], [3.741, 6.781, 12.388], [5.21, 1.019, 8.065], [6.288, 7.928, 13.391], [9.921, 0.822, 24.509], [10.258, 4.844, 16.823], [2.893, 4.398, 20.854], [1.171, 3.215, 22.493], [2.924, 4.632, 22.974], [1.171, 1.97, 24.081], [8.177, 7.214, 24.084], [7.585, 9.026, 17.065], [6.423, 4.633, 22.974], [8.165, 3.08, 20.303], [1.312, 9.71, 18.702], [8.201, 8.72, 20.289], [6.032, 3.317, 16.504], [1.302, 2.98, 20.332], [8.165, 2.756, 18.253], [8.183, 8.464, 22.502], [3.117, 1.865, 20.479], [1.173, 5.743, 22.694], [9.924, 9.878, 22.987], [1.175, 8.464, 22.501], [0.6, 2.956, 16.909], [9.208, 8.757, 16.114], [9.927, 8.511, 24.463], [2.923, 8.513, 24.457], [8.172, 1.967, 24.079], [2.921, 3.265, 24.449], [7.169, 7.886, 18.679], [6.45, 1.72, 17.779], [9.922, 3.263, 24.454], [4.672, 0.494, 22.69], [9.923, 9.769, 20.796], [7.912, 5.378, 17.958], [9.567, 7.285, 20.073], [4.333, 1.667, 17.816], [4.057, 3.629, 16.919], [3.023, 0.349, 19.081], [4.674, 5.747, 22.686], [3.718, 5.584, 17.17], [6.42, 3.264, 24.445], [1.429, 1.75, 18.632], [2.921, 9.881, 22.983], [4.571, 8.411, 20.358], [2.928, 6.07, 24.502], [6.353, 1.824, 19.875], [8.175, 0.491, 22.695], [9.787, 4.377, 20.677], [7.492, 5.743, 14.799], [2.97, 9.753, 20.832], [2.922, 0.824, 24.505], [8.349, 10.13, 18.712], [1.17, 0.492, 22.696], [4.67, 3.22, 22.491], [6.422, 9.882, 22.982], [6.36, 9.365, 20.908], [6.424, 6.07, 24.501], [1.318, 6.774, 18.612], [8.178, 3.215, 22.493], [8.175, 5.744, 22.69], [10.218, 0.451, 18.866], [4.818, 3.022, 20.462], [4.671, 1.97, 24.075], [4.676, 7.217, 24.08], [9.923, 6.068, 24.506], [9.924, 4.63, 22.978], [9.935, 1.904, 20.271], [1.174, 7.215, 24.085], [6.52, 4.232, 20.863], [6.425, 8.512, 24.454], [2.875, 7.178, 20.641], [4.674, 8.469, 22.498], [6.42, 0.824, 24.503], [2.993, 5.738, 19.23], [3.137, 8.132, 14.651], [2.366, 2.931, 15.988], [0.986, 7.258, 16.076], [1.341, 4.199, 18.75], [4.411, 9.497, 18.676], [6.03, 6.25, 17.835], [9.935, 5.601, 18.867], [4.53, 4.074, 18.838], [6.884, 0.323, 16.444], [8.26, 4.294, 16.164], [4.898, 6.639, 19.482], [2.21, 5.688, 14.286], [3.442, 0.06, 14.516], [1.033, 10.392, 13.298], [1.227, 3.617, 13.402], [9.275, 0.479, 14.677], [10.185, 1.11, 16.975], [1.069, 8.225, 20.297]]}, "structure_after_r2SCAN": {"cell_angstrom": [10.5, 10.5, 30.0], "elements": "O O O Si O O Si O O Si Si Si O O Si Si O Si O Si O Si Si Si O O Si O Si O O O Si Si O O Si O O Si O O Si O O O O O O O O O O Si O Si Si O O Si O O O O O O O O Si O O O O O O O Hf Hf Hf Hf Hf Hf O Hf O Hf O O O O Hf O Hf O O O Hf O O Hf O O O O O O Hf Hf O O O O Hf Hf O O O O O O O O O O Hf O O O O O Hf Hf Hf Hf O Hf O Hf O O O O O Hf O O Ba O O Yb Yb O O Yb O O Ba O Ba Ba O Yb", "tags": "100100001000001110111101111100100010100001000010111100110001100001110101211222212111111212221122221122111111212121212111212221212211222212121221111111111111111111", "positions_angstrom": [[5.91, 7.522, 15.841], [1.394, 6.51, 7.748], [8.62, 4.161, 5.491], [0.49, 6.68, 11.267], [8.257, 10.079, 9.031], [5.277, 7.773, 5.963], [3.845, 8.242, 6.531], [9.301, 0.424, 6.929], [5.352, 8.143, 10.568], [4.896, 7.31, 9.241], [1.675, 0.043, 9.117], [8.517, 4.153, 8.619], [9.757, 8.275, 7.662], [2.667, 0.768, 8.08], [8.4, 10.201, 10.655], [7.07, 2.523, 11.341], [5.765, 2.404, 12.282], [6.628, 7.547, 6.817], [4.148, 5.984, 9.808], [6.014, 6.695, 14.436], [4.12, 2.038, 10.279], [3.193, 6.62, 13.851], [4.367, 3.67, 6.534], [6.494, 7.884, 11.71], [9.911, 10.014, 11.134], [9.77, 5.83, 12.015], [8.31, 5.29, 11.472], [0.929, 8.07, 11.978], [2.022, 5.938, 6.366], [6.277, 7.185, 8.384], [7.556, 9.083, 11.468], [3.202, 4.806, 6.399], [3.911, 0.792, 7.069], [8.727, 9.536, 7.58], [6.54, 2.744, 9.812], [3.847, 7.892, 8.135], [0.87, 9.736, 11.838], [3.892, 2.138, 6.111], [4.679, 3.568, 8.123], [0.535, 7.675, 8.469], [0.061, 2.708, 6.66], [7.958, 3.761, 11.965], [7.195, 4.681, 6.161], [7.486, 8.92, 6.749], [1.434, 8.998, 8.713], [0.747, 5.16, 5.649], [4.604, 5.88, 14.338], [3.81, 9.864, 6.288], [10.407, 7.097, 9.826], [7.939, 1.145, 11.309], [7.164, 6.409, 11.567], [3.249, 1.921, 12.907], [7.202, 4.192, 7.699], [10.064, 4.243, 6.311], [9.481, 2.915, 14.812], [3.337, 5.646, 11.181], [5.148, 2.332, 9.052], [7.341, 6.294, 6.1], [0.371, 0.977, 8.915], [4.18, 2.595, 11.836], [1.932, 10.388, 10.729], [2.702, 7.331, 5.776], [9.688, 4.899, 7.762], [8.979, 2.593, 8.736], [5.714, 4.137, 5.683], [1.697, 5.612, 10.988], [3.779, 4.181, 11.686], [8.433, 5.038, 9.903], [9.943, 1.676, 7.784], [3.609, 6.815, 12.236], [5.21, 1.019, 8.065], [6.06, 7.892, 13.27], [9.39, 0.794, 24.044], [9.764, 4.809, 16.453], [2.396, 4.376, 20.405], [0.641, 3.188, 22.028], [2.393, 4.605, 22.509], [0.64, 1.942, 23.615], [7.646, 7.187, 23.619], [7.109, 8.98, 16.697], [5.892, 4.606, 22.508], [7.655, 3.192, 19.78], [0.78, 9.744, 18.255], [7.692, 8.711, 19.881], [5.574, 3.261, 16.111], [0.814, 2.971, 19.916], [7.698, 2.543, 17.758], [7.652, 8.436, 22.036], [2.624, 1.855, 20.013], [0.642, 5.715, 22.228], [9.393, 9.851, 22.522], [0.644, 8.437, 22.035], [0.138, 2.938, 16.55], [8.724, 8.717, 15.738], [9.396, 8.483, 23.998], [2.392, 8.485, 23.992], [7.642, 1.94, 23.614], [2.39, 3.238, 23.984], [6.726, 7.801, 18.308], [5.94, 1.628, 17.353], [9.391, 3.236, 23.989], [4.141, 0.467, 22.225], [9.401, 9.795, 20.339], [7.451, 5.098, 17.795], [9.084, 7.316, 19.634], [3.802, 1.62, 17.3], [3.602, 3.634, 16.473], [2.483, 0.342, 18.646], [4.144, 5.719, 22.22], [3.195, 5.56, 16.756], [5.889, 3.236, 23.979], [0.908, 1.746, 18.236], [2.39, 9.853, 22.518], [4.041, 8.407, 19.913], [2.397, 6.042, 24.037], [5.813, 1.844, 19.397], [7.644, 0.463, 22.229], [9.266, 4.4, 20.254], [7.228, 5.657, 14.502], [2.448, 9.749, 20.376], [2.391, 0.797, 24.04], [7.812, 10.115, 18.277], [0.64, 0.465, 22.23], [4.139, 3.193, 22.025], [5.891, 9.854, 22.517], [5.826, 9.352, 20.446], [5.893, 6.043, 24.036], [0.84, 6.787, 18.167], [7.648, 3.188, 22.027], [7.644, 5.716, 22.225], [9.665, 0.478, 18.468], [4.306, 3.014, 20.025], [4.14, 1.943, 23.609], [4.145, 7.189, 23.615], [9.392, 6.041, 24.041], [9.393, 4.603, 22.513], [9.407, 1.961, 19.813], [0.644, 7.188, 23.62], [5.985, 4.23, 20.407], [5.894, 8.485, 23.989], [2.36, 7.175, 20.2], [4.143, 8.441, 22.033], [5.889, 0.796, 24.038], [2.488, 5.729, 18.786], [2.912, 8.025, 14.566], [1.881, 2.946, 15.625], [0.573, 7.185, 15.663], [0.84, 4.197, 18.353], [3.847, 9.475, 18.202], [5.626, 6.115, 17.569], [9.493, 5.613, 18.478], [4.03, 4.053, 18.39], [6.234, 0.174, 16.017], [7.835, 4.121, 15.862], [4.379, 6.63, 19.083], [1.919, 5.634, 13.902], [3.445, -0.053, 14.654], [0.938, 10.416, 13.269], [1.028, 3.416, 13.151], [8.998, 0.384, 14.313], [9.725, 1.08, 16.567], [0.564, 8.246, 19.839]]}, "run_times": ["melt and quench of 2 cells with the learned potential PET-MAD, 64 runs (162 atoms): 2,030 to 5,521 s each on 4 vCPUs (AMD EPYC, Intel Xeon).", "r²SCAN relaxation in VASP, 128 runs (162 atoms): 865 to 6,816 s each on 16 vCPUs (AMD EPYC, Intel Xeon).", "HSE06 single point in VASP, 4 runs (162 atoms): 1,138 to 2,024 s each on 16 vCPUs (AMD EPYC, Intel Xeon)."]}